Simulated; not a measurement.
{"formula": "Sr6PN2Cl3", "space_group": "C2/m", "property": "relaxed structure and formation energy", "method": {"name": "r²SCAN+rVV10", "program": "dft"}, "notes": ["A learned potential took the relaxation's first steps, and DFT finished it. No distortion of lower symmetry was looked for, except any that an order of spins or orbitals brings, so the crystal may be unstable against one.", "The hull is built from a list of measured and predicted phases of these elements, in the same method. Most of those were relaxed by a learned potential and then loosely by DFT, which in a few left the potential's cell as it was.", "A label such as Sr1 counts that element's sites, in the structure's order.", "Our list of phases has no other structure of this formula, so none was compared.", "The gap in r²SCAN+rVV10 is typically 20 to 30% too narrow, by our tests."], "structure": {"cell": {"a": 7.006, "b": 12.133, "c": 7.427, "beta": 108.49}, "sites": [["Sr", "4i", 0.2971, 0, 0.8004], ["Sr", "8j", 0.2491, 0.1822, 0.1989], ["P", "2a", 0, 0, 0], ["N", "4g", 0, 0.3331, 0], ["Cl", "2d", 0, 0.5, 0.5], ["Cl", "4h", 0, 0.1633, 0.5]], "relaxed_in": "r²SCAN+rVV10", "before_relaxation": {"source": "a calculated one from the Alexandria database", "space_group": "C2/m", "cell": {"a": 7.067, "b": 12.243, "c": 7.561, "beta": 108.26}, "sites": [["Sr", "4i", 0.2977, 0, 0.8022], ["Sr", "8j", 0.2481, 0.182, 0.1968], ["P", "2a", 0, 0, 0], ["N", "4g", 0, 0.3332, 0], ["Cl", "2d", 0, 0.5, 0.5], ["Cl", "4h", 0, 0.1652, 0.5]]}}, "values": {"formation_energy_eV_per_atom": -1.795, "energy_above_hull_meV_per_atom": 36, "cohesive_energy_eV_per_atom": 4.19, "band_gap_eV": 1.96, "gap_is_direct": true, "least_direct_gap_eV": 1.96, "density_g_per_cm3": 3.83, "volume_Å3_per_atom": 24.95, "magnetic_order": "none", "dimensions_of_bonding": 3, "is_polar": false, "nearest_neighbours_Å": {"Sr–N": 2.64, "Sr–P": 2.91, "Sr–Cl": 3.0}, "neighbours": {"Sr1": "2 N at 2.64 Å (100° apart), 1 P at 2.91 Å and 3 Cl (1 at 3.00 and 2 at 3.21 Å) [SrN₂PCl₃ octahedron, angles 76 to 100°]", "Sr2": "2 N at 2.64 Å (100° apart), 1 P at 2.91 Å and 3 Cl (1 at 3.02, 1 at 3.24 and 1 at 3.25 Å) [SrN₂PCl₃ octahedron, angles 77 to 100°]", "P": "6 Sr at 2.91 Å", "N": "6 Sr at 2.64 Å", "Cl1": "6 Sr (2 at 3.00 and 4 at 3.24 Å)", "Cl2": "6 Sr (2 at 3.02, 2 at 3.21 and 2 at 3.25 Å)"}, "shortest_distances_of_other_pairs_Å": {"Sr–Sr": 3.39}, "lowest_mixture_of_other_formulas": [{"formula": "Sr2NCl", "space_group": "R-3m", "share_of_atoms": 0.667, "formation_energy_eV_per_atom": -1.751, "structure_is_from": "the Materials Project"}, {"formula": "Sr2PCl", "space_group": "I4_1/amd", "share_of_atoms": 0.333, "formation_energy_eV_per_atom": -1.99, "structure_is_from": "our own calculations"}], "energy_above_that_mixture_meV_per_atom": 36}, "notes_on_the_results": {"notes": ["Through its 1 P, 2 N and 3 Cl, each Sr shares edges with 12 Sr, and corners with 6 Sr (Sr–N/P/Cl–Sr 172 to 180°).", "The formation energy is relative to fcc Sr (ferromagnetic in r²SCAN+rVV10, unlike the real metal; the moments lower that metal by about 8 meV per Sr atom), black P (measured enthalpies usually start from red P or else from white P, which lies higher), N₂ molecules and Cl₂ molecules.", "No moments survive from a start with parallel spins.", "The band gap is direct, at the zone-boundary point k = (0, 1, 0). The conduction bands are as low at the zone-boundary point k = (0.5, 0.5, −0.5), to within 0.01 eV. Here k is in the reciprocal axes of the conventional cell."], "on_the_method": {"known_error": "On compounds with a large volume per atom in our tests, it missed measured formation enthalpies by 0.06 eV per atom and volumes by 1.7% on average. Its competing phases and elements may have used any of our builds. Put on one zero, their energies agreed within 0.13 meV per atom in nine of ten, but about one magnetic run in fifty ended in another state."}}, "run_times": {"relaxation_and_ground_state": ["The learned potential PET-MAD, first guess at the structure, which DFT may not use (12 atoms): 13 s on 4 vCPUs (AMD EPYC).", "r²SCAN+rVV10 single point (12 atoms, 32 k-points, spin-polarised): 26 s on 4 vCPUs (Intel Xeon).", "r²SCAN+rVV10 single point (12 atoms, 135 k-points): 6 s on 16 vCPUs (AMD EPYC).", "r²SCAN+rVV10 relaxation (12 atoms, 32 k-points, 5 steps): 9 s on 16 vCPUs (Intel Xeon).", "r²SCAN+rVV10 single point with band energies (12 atoms, 32 k-points, bands at 85 k-points): 15 s on 16 vCPUs (Intel Xeon).", "r²SCAN+rVV10 single point with band energies (12 atoms, 32 k-points, bands at 27 k-points): 14 s on 4 vCPUs (Intel Xeon).", "Together these used 12 vCPU-minutes."]}}